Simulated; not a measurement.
{"formula": "ZnSb", "space_group": "P2_1/c", "property": "band gap under pressure", "method": {"name": "r²SCAN+rVV10, from cells of slightly less and more volume with the shape and atoms relaxed, at 0 K", "program": "dft", "known_error": "In our tests of r²SCAN on nine mostly stiff crystals without moments, the gap's dE/d ln V was on average 1.0 eV from the measured one and its dE/dP 7 meV per GPa, though a soft crystal's error per GPa can be many times that."}, "notes": ["The slopes leave out spin–orbit coupling, which can change them."], "caution": "The crystal's structure or ground state is in some doubt; see the notes after the results.", "values": {"gap_slope_with_pressure_meV_per_GPa": null, "gap_slope_with_log_volume_eV": null, "least_direct_gap_slope_with_log_volume_eV": -5.69, "hydrostatic_bulk_modulus_GPa": 49.8}, "measured": ["Measured on ZnSb (Pbca): bulk modulus 54.75 GPa (single crystal, 300 K, Hill average of ultrasonic elastic constants).", "Measured on ZnSb (Pbca): bulk modulus 54.8 GPa (roughly, at 300 K, from ultrasonic elastic constants)."], "structure": {"cell": {"a": 4.534, "b": 6.418, "c": 8.224, "beta": 122.83}, "sites": [["Zn", "4e", 0.2023, 0.0937, 0.1668], ["Sb", "4e", 0.1195, 0.6529, 0.1496]], "relaxed_in": "r²SCAN+rVV10", "starting_structure": "a calculated one from the Open Quantum Materials Database"}, "ground_state": {"method": "r²SCAN+rVV10", "program": "dft", "energy_above_hull_meV_per_atom": 6, "band_gap_eV": 0.22, "band_gap_with_spin_orbit_eV": 0.18, "magnetic_order": "none"}, "notes_on_the_results": {"notes": ["With 1% less and more volume (steps of 0.01 in ln V), and the shape and atoms relaxed, the pressure changes by +0.51 and −0.49 GPa, which is a bulk modulus of 49.8 GPa. Each 1% of volume changes a by 0.30%, b by 0.44% and c by 0.34%, and the angles too.", "The r²SCAN+rVV10 gap changes by +38 meV when squeezed and by −42 meV when stretched. Those make no single slope, as the bottom of the conduction bands moves to another k-point when stretched. The squeezed side alone gives a dE/d ln V of −3.78 eV and the stretched side −4.20, and neither counts as a result.", "The least direct gap changes by +58 meV when squeezed and by −55 meV when stretched, so its dE/d ln V is −5.69 eV and its dE/dP is 114.4 meV per GPa.", "The remaining notes are on the crystal's structure and ground state.", "The crystal lies 6 meV per atom above another structure of this formula, a measured one (COD 9008882) in space group Pbca.", "In r²SCAN+rVV10, a gap as narrow as this crystal's is often half the real one, or less."]}, "run_times": {"this_property": ["r²SCAN+rVV10 relaxation in a fixed cell, 7 runs (8 atoms, 200 k-points): from 8 s to 22 s (both of those: 5 steps) on 16 vCPUs, summing to 96 s.", "r²SCAN+rVV10 single point with band energies, 3 runs (8 atoms, 112 k-points): from 5 s (bands at 196 k-points) to 12 s (bands at 204 k-points) on 16 vCPUs, summing to 24 s.", "Together these used 32 vCPU-minutes."]}}